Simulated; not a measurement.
{"formula": "Y2Ti2O7", "space_group": "Fd-3m", "property": "the gap in a hybrid made for molecules, with unscreened exchange at long range", "method": {"name": "a long-range corrected hybrid, starting from the crystal as relaxed in r²SCAN", "program": "dft", "settings": {"hybrid": "CAM-B3LYP"}, "run_in": "CAM-B3LYP", "as_run": ["The DFT code calculated the crystal as relaxed in r²SCAN, with no atom moved, in CAM-B3LYP, which has 19% exact exchange at short range and 65% at long range, with parameters fitted to molecules."], "in_general": "CAM-B3LYP (Yanai et al., 2004) and LC-ωPBE (Vydrov and Scuseria, 2006) lack a crystal's screening. Spin–orbit coupling and zero-point motion are left out. Allowing for those, in our tests CAM-B3LYP's gaps were 1 to 3 eV too wide in semiconductors and main-group oxides, and LC-ωPBE's 4 to 5, reaching 5 and 7 with partly filled d shells. CAM-B3LYP was within about 1 eV in alkali halides and alkaline-earth fluorides. The DFT code gives the levels and the moments. Our own scripts find the band edges, taking levels between the k-mesh's points from a like hybrid of shorter range."}, "notes": ["The DFT code calculated the crystal as relaxed in r²SCAN, with no atom moved, in CAM-B3LYP, which has 19% exact exchange at short range and 65% at long range, with parameters fitted to molecules."], "structure": {"origin_choice": 2, "cell": {"a": 10.095}, "sites": [["Y", "16c", 0, 0, 0], ["Ti", "16d", 0.5, 0.5, 0.5], ["O", "8a", 0.125, 0.125, 0.125], ["O", "48f", 0.4204, 0.125, 0.125]], "relaxed_in": "r²SCAN", "starting_structure": "a measured one from the Crystallography Open Database"}, "values": {"band_gap_by_CAM-B3LYP_in_eV": 7.57}, "notes_on_the_results": {"notes": ["Band gap (CAM-B3LYP): 7.57 eV, direct, at Γ. r²SCAN's own gap is 3.28 eV, from X to Γ, and its least direct gap is 3.30 eV."]}, "run_times": {"this_calculation": ["CAM-B3LYP single point (22 atoms, 3×3×3 k-mesh): 27 s on 16 vCPUs (Intel Xeon).", "The DFT code, double-range-separated hybrid single point with band energies (22 atoms, 3×3×3 k-mesh, bands at 5 k-points): 2.1 min on 16 vCPUs (AMD EPYC).", "Together these used 40 vCPU-minutes."]}}